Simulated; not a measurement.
{"series": "elimination from an adsorbed fragment, as the face changes (reaction: PH₂* + H* → PH* + H₂(g); crystal: Ge; cover of the other sites: H)", "what_changes": "the face", "about": "These values are gathered from the members' own records, and the series may have further members that aren't given here. A pair of members is compared in the methods that have both. The methods disagree on it if two put it in opposite orders, each by more than any stated margin, and it's otherwise too close to tell if one is within that margin. Signs are counted likewise. A percentage is null where the mean size is within the margin. Agreement between methods doesn't show that they're right.", "quantities": [{"quantity": "the barrier from the lowest earlier minimum on the surface to the saddle, in eV", "methods_and_checks": ["Plane-wave PAW DFT on slabs in the DFT code, with no zero-point terms. A learned potential proposed the structures, r²SCAN+rVV10 converged them, and any other method is a single point on those. This sort of step hasn't been checked against measurements. Where 17 of our saddles' energies from the gas were set against experiments, mostly for small molecules on silicon and metals, r²SCAN+rVV10 was off by 0.38 eV on average (70% of their mean size), and too low in 16. On the same structures the error was 0.30 eV (55%) in rev-vdW-DF2, 0.28 eV (51%) in RPBE. RPBE has no dispersion term, so can put a state that dispersion binds, as it does a large adsorbed molecule, far too high. The methods' agreement is therefore also counted without it."], "members": [{"member": "(001)-2×1, at the two atoms of one dimer (Ge–PH₂ and Ge–H)", "note": "Its own record lists a doubt.", "r²SCAN+rVV10": 2.05, "HSE06-D3(BJ)": 2.13, "rev-vdW-DF2": 1.77, "RPBE": 1.81}, {"member": "(110), at two bonded surface atoms (Ge–PH₂ and Ge–H)", "note": "Its own record lists a doubt.", "r²SCAN+rVV10": 2.02, "HSE06-D3(BJ)": 2.13, "rev-vdW-DF2": 1.73, "RPBE": 1.79}], "agreement": {"margin": 0.03, "all methods but RPBE": {"on_each_member's_sign": {"agree": 2, "disagree": 0}, "on_each_pair's_order": {"agree": 0, "disagree": 0, "too_close_to_tell": 1}}, "all methods": {"on_each_member's_sign": {"agree": 2, "disagree": 0}, "on_each_pair's_order": {"agree": 0, "disagree": 0, "too_close_to_tell": 1}}, "HSE06-D3(BJ) against r²SCAN+rVV10": {"on_each_member's_sign": {"agree": 2, "disagree": 0}, "on_each_pair's_order": {"agree": 0, "disagree": 0, "too_close_to_tell": 1}, "mean_difference": 0.095, "mean_absolute_difference_as_percent_of_the_mean_size": 4.7, "mean_absolute_difference_in_changes_between_members_as_percent_of_their_mean_size": null}, "rev-vdW-DF2 against r²SCAN+rVV10": {"on_each_member's_sign": {"agree": 2, "disagree": 0}, "on_each_pair's_order": {"agree": 0, "disagree": 0, "too_close_to_tell": 1}, "mean_difference": -0.285, "mean_absolute_difference_as_percent_of_the_mean_size": 14.0, "mean_absolute_difference_in_changes_between_members_as_percent_of_their_mean_size": null}, "RPBE against r²SCAN+rVV10": {"on_each_member's_sign": {"agree": 2, "disagree": 0}, "on_each_pair's_order": {"agree": 0, "disagree": 0, "too_close_to_tell": 1}, "mean_difference": -0.235, "mean_absolute_difference_as_percent_of_the_mean_size": 11.5, "mean_absolute_difference_in_changes_between_members_as_percent_of_their_mean_size": null}}}, {"quantity": "the largest rise on the whole way from the reactants to the products, any desorption included, in eV", "methods_and_checks": ["Plane-wave PAW DFT on slabs in the DFT code, with no zero-point terms. A learned potential proposed the structures, r²SCAN+rVV10 converged them, and any other method is a single point on those. This sort of step hasn't been checked against measurements. Where 17 of our saddles' energies from the gas were set against experiments, mostly for small molecules on silicon and metals, r²SCAN+rVV10 was off by 0.38 eV on average (70% of their mean size), and too low in 16. On the same structures the error was 0.30 eV (55%) in rev-vdW-DF2, 0.28 eV (51%) in RPBE. RPBE has no dispersion term, so can put a state that dispersion binds, as it does a large adsorbed molecule, far too high. The methods' agreement is therefore also counted without it."], "members": [{"member": "(001)-2×1, at the two atoms of one dimer (Ge–PH₂ and Ge–H)", "note": "Its own record lists a doubt.", "r²SCAN+rVV10": 2.05, "HSE06-D3(BJ)": 2.13, "rev-vdW-DF2": 1.88, "RPBE": 1.81}, {"member": "(110), at two bonded surface atoms (Ge–PH₂ and Ge–H)", "note": "Its own record lists a doubt.", "r²SCAN+rVV10": 2.02, "HSE06-D3(BJ)": 2.13, "rev-vdW-DF2": 1.85, "RPBE": 1.79}], "agreement": {"margin": 0.03, "all methods but RPBE": {"on_each_member's_sign": {"agree": 2, "disagree": 0}, "on_each_pair's_order": {"agree": 0, "disagree": 0, "too_close_to_tell": 1}}, "all methods": {"on_each_member's_sign": {"agree": 2, "disagree": 0}, "on_each_pair's_order": {"agree": 0, "disagree": 0, "too_close_to_tell": 1}}, "HSE06-D3(BJ) against r²SCAN+rVV10": {"on_each_member's_sign": {"agree": 2, "disagree": 0}, "on_each_pair's_order": {"agree": 0, "disagree": 0, "too_close_to_tell": 1}, "mean_difference": 0.095, "mean_absolute_difference_as_percent_of_the_mean_size": 4.7, "mean_absolute_difference_in_changes_between_members_as_percent_of_their_mean_size": null}, "rev-vdW-DF2 against r²SCAN+rVV10": {"on_each_member's_sign": {"agree": 2, "disagree": 0}, "on_each_pair's_order": {"agree": 0, "disagree": 0, "too_close_to_tell": 1}, "mean_difference": -0.17, "mean_absolute_difference_as_percent_of_the_mean_size": 8.4, "mean_absolute_difference_in_changes_between_members_as_percent_of_their_mean_size": null}, "RPBE against r²SCAN+rVV10": {"on_each_member's_sign": {"agree": 2, "disagree": 0}, "on_each_pair's_order": {"agree": 0, "disagree": 0, "too_close_to_tell": 1}, "mean_difference": -0.235, "mean_absolute_difference_as_percent_of_the_mean_size": 11.5, "mean_absolute_difference_in_changes_between_members_as_percent_of_their_mean_size": null}}}, {"quantity": "the reaction energy, in eV", "methods_and_checks": ["Plane-wave PAW DFT on slabs in the DFT code, with no zero-point terms. A learned potential proposed the structures, r²SCAN+rVV10 converged them, and any other method is a single point on those. This sort of step hasn't been checked against measurements. Where 17 of our saddles' energies from the gas were set against experiments, mostly for small molecules on silicon and metals, r²SCAN+rVV10 was off by 0.38 eV on average (70% of their mean size), and too low in 16. On the same structures the error was 0.30 eV (55%) in rev-vdW-DF2, 0.28 eV (51%) in RPBE. RPBE has no dispersion term, so can put a state that dispersion binds, as it does a large adsorbed molecule, far too high. The methods' agreement is therefore also counted without it."], "members": [{"member": "(001)-2×1, at the two atoms of one dimer (Ge–PH₂ and Ge–H)", "note": "Its own record lists a doubt.", "r²SCAN+rVV10": 1.07, "HSE06-D3(BJ)": 1.16, "rev-vdW-DF2": 0.94, "RPBE": 0.91}, {"member": "(110), at two bonded surface atoms (Ge–PH₂ and Ge–H)", "note": "Its own record lists a doubt.", "r²SCAN+rVV10": 1.54, "HSE06-D3(BJ)": 1.66, "rev-vdW-DF2": 1.41, "RPBE": 1.3}], "agreement": {"margin": 0.03, "all methods but RPBE": {"on_each_member's_sign": {"agree": 2, "disagree": 0}, "on_each_pair's_order": {"agree": 1, "disagree": 0}}, "all methods": {"on_each_member's_sign": {"agree": 2, "disagree": 0}, "on_each_pair's_order": {"agree": 1, "disagree": 0}}, "HSE06-D3(BJ) against r²SCAN+rVV10": {"on_each_member's_sign": {"agree": 2, "disagree": 0}, "on_each_pair's_order": {"agree": 1, "disagree": 0}, "mean_difference": 0.105, "mean_absolute_difference_as_percent_of_the_mean_size": 8.0, "mean_absolute_difference_in_changes_between_members_as_percent_of_their_mean_size": 6.4}, "rev-vdW-DF2 against r²SCAN+rVV10": {"on_each_member's_sign": {"agree": 2, "disagree": 0}, "on_each_pair's_order": {"agree": 1, "disagree": 0}, "mean_difference": -0.13, "mean_absolute_difference_as_percent_of_the_mean_size": 10.0, "mean_absolute_difference_in_changes_between_members_as_percent_of_their_mean_size": 0.0}, "RPBE against r²SCAN+rVV10": {"on_each_member's_sign": {"agree": 2, "disagree": 0}, "on_each_pair's_order": {"agree": 1, "disagree": 0}, "mean_difference": -0.2, "mean_absolute_difference_as_percent_of_the_mean_size": 15.3, "mean_absolute_difference_in_changes_between_members_as_percent_of_their_mean_size": 17.0}}}]}